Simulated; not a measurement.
{"material": "amorphous Al₀.₉Sn₀.₁O₁.₅₅ on GaN", "family": "amorphous insulators on GaN and silicon carbide", "design": {"channel": "GaN", "host": "Al", "guest": "Sn", "share": 0.1, "nitrogen": 0}, "what": "one periodic stack of amorphous Al₀.₉Sn₀.₁O₁.₅₅ and GaN(0001), with two interfaces", "formula": "Al46Ga120Sn5H18N120O88", "method": "Quenched from the melt with the learned potential PET-MAD, and partly relaxed in r²SCAN with the channel's inner planes held. The barriers use this stack's line-up, HSE06 edges for the channel, and dielectric-dependent PBE0 edges for the vibrating glass. The channel is two mirrored halves, whose backs are capped with hydrogen and face each other across a gap.", "check_against_measurements": {"summary": "Barriers for holes were compared with 18 photoemission values from three groups, mostly of simple oxides on GaN. A change of insulator within one group's values was 0.63 eV off, against 1.03 eV for predicting no change, but among the metal oxides alone it was hardly better than predicting no change. Barriers for electrons failed the same check (1.6 eV off, no better than no change), and oxynitrides, the interface's own dipole and the other properties are unchecked.", "properties": {"barrier for holes": {"bar": "missed, with an error in a change of 0.63 eV, where 0.5 was allowed and predicting no change gives 1.03", "least_change_taken_as_resolved": "0.65 eV"}}, "failed": {"barrier for electrons": "an error in a change of 1.63 eV, against a bar of 0.50 and 1.60 for predicting no change"}}, "known_limit": "Against 12 measured cases on GaN and SiC, ten of this method's conduction edges were within about 0.8 eV, as often high as low. MgO's was about 3 eV too low, and that of an oxide of Al and Ti 1.5 eV too high. So a change in the barrier for electrons between insulators was no better than predicting none.", "caveats": ["By our own rule, a cell is partly crystallised if its cations' strongest Bragg peak is over half a perfect crystal's. Glassy ones have 0.15 to 0.4 of it, and some lie between.", "The hybrid's gaps of these glasses can miss those of real films by about 2 eV either way. Silica's is 9.9 eV against a measured 8.9 (Afanas'ev and Stesmans, 2000), and MgO's barriers on GaN are 2.3 eV for holes and 0.1 for electrons, against a measured 1.2 and 2.8 (Supardan and colleagues, 2019)."], "against_photoemission": "This very pair wasn't compared. In the check's Al₂O₃ on GaN, the insulator's conduction edge over the channel's valence edge is 0.13 eV above the median of 3 series of measurements (whose values span 0.8 eV), and the barrier for holes is within 0.1 eV of the median of 2 series of measurements (whose values span 0.8 eV). This design may miss by another amount.", "quench_ps": 13.8, "partly_crystallised": false, "strongest_bragg_peak_of_the_cations": 0.181, "barriers_ev": {"electrons": 1.441, "holes": 1.435}, "r2scan_gap_at_one_k_point_ev": 1.663, "largest_force_left_ev_angstrom": 0.056, "structure_from_learned_potential": {"lattice_angstrom": [[9.567, 5.524, 0.0], [-9.567, 5.524, 0.0], [0.0, 0.0, 45.865]], "sites_fractional": [["Ga", 0.9886, 0.4862, 0.6108], ["Ga", 0.1613, 0.8243, 0.6096], ["Ga", 0.0011, 0.0028, 0.6121], ["Ga", 0.1663, 0.3317, 0.6118], ["Ga", 0.3275, 0.6612, 0.6095], ["Ga", 0.3293, 0.1614, 0.6121], ["Ga", 0.5006, 0.497, 0.6119], ["Ga", 0.6651, 0.827, 0.6108], ["Ga", 0.5033, 0.9962, 0.6122], ["Ga", 0.6639, 0.3309, 0.6121], ["Ga", 0.831, 0.6585, 0.6116], ["Ga", 0.8327, 0.1667, 0.6135], ["N", 0.1571, 0.6562, 0.5967], ["N", 0.3331, 0.9947, 0.5989], ["N", 0.1683, 0.1667, 0.5972], ["N", 0.3343, 0.4966, 0.5979], ["N", 0.4979, 0.8286, 0.5972], ["N", 0.4959, 0.3281, 0.5981], ["N", 0.6663, 0.6615, 0.5978], ["N", 0.8313, 0.9969, 0.5983], ["N", 0.6659, 0.1652, 0.5989], ["N", 0.8263, 0.4939, 0.596], ["N", 0.9963, 0.832, 0.5984], ["N", 0.9988, 0.3246, 0.5968], ["Ga", 0.1648, 0.6646, 0.5546], ["Ga", 0.3339, 0.9998, 0.5556], ["Ga", 0.167, 0.1671, 0.5551], ["Ga", 0.3335, 0.499, 0.5552], ["Ga", 0.5, 0.8331, 0.5549], ["Ga", 0.4995, 0.3326, 0.5555], ["Ga", 0.6668, 0.6659, 0.5552], ["Ga", 0.8335, 0.0001, 0.5556], ["Ga", 0.6673, 0.167, 0.5557], ["Ga", 0.8322, 0.499, 0.5546], ["Ga", 0.9988, 0.8332, 0.5554], ["Ga", 0.9997, 0.3317, 0.555], ["N", 0.0, 0.5, 0.5412], ["N", 0.1667, 0.8333, 0.5412], ["N", 0.0, 0.0, 0.5412], ["N", 0.1667, 0.3333, 0.5412], ["N", 0.3333, 0.6667, 0.5412], ["N", 0.3333, 0.1667, 0.5412], ["N", 0.5, 0.5, 0.5412], ["N", 0.6667, 0.8333, 0.5412], ["N", 0.5, 0.0, 0.5412], ["N", 0.6667, 0.3333, 0.5412], ["N", 0.8333, 0.6667, 0.5412], ["N", 0.8333, 0.1667, 0.5412], ["Ga", 0.0, 0.5, 0.4985], ["Ga", 0.1667, 0.8333, 0.4985], ["Ga", 0.0, 0.0, 0.4985], ["Ga", 0.1667, 0.3333, 0.4985], ["Ga", 0.3333, 0.6667, 0.4985], ["Ga", 0.3333, 0.1667, 0.4985], ["Ga", 0.5, 0.5, 0.4985], ["Ga", 0.6667, 0.8333, 0.4985], ["Ga", 0.5, 0.0, 0.4985], ["Ga", 0.6667, 0.3333, 0.4985], ["Ga", 0.8333, 0.6667, 0.4985], ["Ga", 0.8333, 0.1667, 0.4985], ["N", 0.1667, 0.6667, 0.4845], ["N", 0.3333, 1.0, 0.4845], ["N", 0.1667, 0.1667, 0.4845], ["N", 0.3333, 0.5, 0.4845], ["N", 0.5, 0.8333, 0.4845], ["N", 0.5, 0.3333, 0.4845], ["N", 0.6667, 0.6667, 0.4845], ["N", 0.8333, 1.0, 0.4845], ["N", 0.6667, 0.1667, 0.4845], ["N", 0.8333, 0.5, 0.4845], ["N", 0.0, 0.8333, 0.4845], ["N", 1.0, 0.3333, 0.4845], ["Ga", 0.1667, 0.6667, 0.4419], ["Ga", 0.3333, 1.0, 0.4419], ["Ga", 0.1667, 0.1667, 0.4419], ["Ga", 0.3333, 0.5, 0.4419], ["Ga", 0.5, 0.8333, 0.4419], ["Ga", 0.5, 0.3333, 0.4419], ["Ga", 0.6667, 0.6667, 0.4419], ["Ga", 0.8333, 1.0, 0.4419], ["Ga", 0.6667, 0.1667, 0.4419], ["Ga", 0.8333, 0.5, 0.4419], ["Ga", 0.0, 0.8333, 0.4419], ["Ga", 1.0, 0.3333, 0.4419], ["N", 0.0, 0.5, 0.4279], ["N", 0.1667, 0.8333, 0.4279], ["N", 0.0, 0.0, 0.4279], ["N", 0.1667, 0.3333, 0.4279], ["N", 0.3333, 0.6667, 0.4279], ["N", 0.3333, 0.1667, 0.4279], ["N", 0.5, 0.5, 0.4279], ["N", 0.6667, 0.8333, 0.4279], ["N", 0.5, 0.0, 0.4279], ["N", 0.6667, 0.3333, 0.4279], ["N", 0.8333, 0.6667, 0.4279], ["N", 0.8333, 0.1667, 0.4279], ["Ga", 0.0, 0.5, 0.3852], ["Ga", 0.1667, 0.8333, 0.3852], ["Ga", 0.0, 0.0, 0.3852], ["Ga", 0.1667, 0.3333, 0.3852], ["Ga", 0.3333, 0.6667, 0.3852], ["Ga", 0.3333, 0.1667, 0.3852], ["Ga", 0.5, 0.5, 0.3852], ["Ga", 0.6667, 0.8333, 0.3852], ["Ga", 0.5, 0.0, 0.3852], ["Ga", 0.6667, 0.3333, 0.3852], ["Ga", 0.8333, 0.6667, 0.3852], ["Ga", 0.8333, 0.1667, 0.3852], ["N", 0.1667, 0.6667, 0.3713], ["N", 0.3333, 1.0, 0.3713], ["N", 0.1667, 0.1667, 0.3713], ["N", 0.3333, 0.5, 0.3713], ["N", 0.5, 0.8333, 0.3713], ["N", 0.5, 0.3333, 0.3713], ["N", 0.6667, 0.6667, 0.3713], ["N", 0.8333, 1.0, 0.3713], ["N", 0.6667, 0.1667, 0.3713], ["N", 0.8333, 0.5, 0.3713], ["N", 0.0, 0.8333, 0.3713], ["N", 1.0, 0.3333, 0.3713], ["H", 0.3333, 1.0, 0.349], ["H", 0.1667, 0.1667, 0.349], ["H", 0.3333, 0.5, 0.349], ["H", 0.5, 0.8333, 0.349], ["H", 0.6667, 0.6667, 0.349], ["H", 0.6667, 0.1667, 0.349], ["H", 0.8333, 0.5, 0.349], ["H", 0.0, 0.8333, 0.349], ["H", 1.0, 0.3333, 0.349], ["Ga", 0.008, 0.5083, 0.9996], ["Ga", 0.1684, 0.8363, 0.9996], ["Ga", 0.0056, 0.011, 0.0033], ["Ga", 0.1771, 0.3436, 0.0018], ["Ga", 0.3389, 0.674, 0.9994], ["Ga", 0.3375, 0.1677, 0.0007], ["Ga", 0.508, 0.506, 0.0011], ["Ga", 0.6724, 0.8417, 0.9987], ["Ga", 0.5072, 0.0148, 0.0015], ["Ga", 0.6756, 0.3487, 0.0014], ["Ga", 0.8432, 0.6768, 0.9994], ["Ga", 0.839, 0.1776, 0.0026], ["N", 0.1745, 0.6732, 0.0142], ["N", 0.3346, 0.0016, 0.0146], ["N", 0.1753, 0.175, 0.0152], ["N", 0.3434, 0.5109, 0.0145], ["N", 0.5064, 0.8436, 0.0125], ["N", 0.5028, 0.3369, 0.014], ["N", 0.6742, 0.6755, 0.0132], ["N", 0.8355, 0.0073, 0.0147], ["N", 0.6751, 0.1804, 0.0155], ["N", 0.8433, 0.5125, 0.0147], ["N", 0.0041, 0.8426, 0.0142], ["N", 0.0085, 0.3399, 0.0144], ["Ga", 0.1679, 0.6674, 0.0564], ["Ga", 0.3328, 0.9995, 0.0568], ["Ga", 0.1683, 0.168, 0.0573], ["Ga", 0.3349, 0.5019, 0.0569], ["Ga", 0.5008, 0.8344, 0.0559], ["Ga", 0.5002, 0.3334, 0.0568], ["Ga", 0.6683, 0.6684, 0.0562], ["Ga", 0.8329, 0.0003, 0.0571], ["Ga", 0.6677, 0.1685, 0.0574], ["Ga", 0.8353, 0.502, 0.0567], ["Ga", 0.0005, 0.8337, 0.0568], ["Ga", 0.0013, 0.3346, 0.0569], ["N", 0.0, 0.5, 0.0706], ["N", 0.1667, 0.8333, 0.0706], ["N", 0.0, 0.0, 0.0706], ["N", 0.1667, 0.3333, 0.0706], ["N", 0.3333, 0.6667, 0.0706], ["N", 0.3333, 0.1667, 0.0706], ["N", 0.5, 0.5, 0.0706], ["N", 0.6667, 0.8333, 0.0706], ["N", 0.5, 0.0, 0.0706], ["N", 0.6667, 0.3333, 0.0706], ["N", 0.8333, 0.6667, 0.0706], ["N", 0.8333, 0.1667, 0.0706], ["Ga", 0.0, 0.5, 0.1133], ["Ga", 0.1667, 0.8333, 0.1133], ["Ga", 0.0, 0.0, 0.1133], ["Ga", 0.1667, 0.3333, 0.1133], ["Ga", 0.3333, 0.6667, 0.1133], ["Ga", 0.3333, 0.1667, 0.1133], ["Ga", 0.5, 0.5, 0.1133], ["Ga", 0.6667, 0.8333, 0.1133], ["Ga", 0.5, 0.0, 0.1133], ["Ga", 0.6667, 0.3333, 0.1133], ["Ga", 0.8333, 0.6667, 0.1133], ["Ga", 0.8333, 0.1667, 0.1133], ["N", 0.1667, 0.6667, 0.1272], ["N", 0.3333, 1.0, 0.1272], ["N", 0.1667, 0.1667, 0.1272], ["N", 0.3333, 0.5, 0.1272], ["N", 0.5, 0.8333, 0.1272], ["N", 0.5, 0.3333, 0.1272], ["N", 0.6667, 0.6667, 0.1272], ["N", 0.8333, 1.0, 0.1272], ["N", 0.6667, 0.1667, 0.1272], ["N", 0.8333, 0.5, 0.1272], ["N", 0.0, 0.8333, 0.1272], ["N", 1.0, 0.3333, 0.1272], ["Ga", 0.1667, 0.6667, 0.1699], ["Ga", 0.3333, 1.0, 0.1699], ["Ga", 0.1667, 0.1667, 0.1699], ["Ga", 0.3333, 0.5, 0.1699], ["Ga", 0.5, 0.8333, 0.1699], ["Ga", 0.5, 0.3333, 0.1699], ["Ga", 0.6667, 0.6667, 0.1699], ["Ga", 0.8333, 1.0, 0.1699], ["Ga", 0.6667, 0.1667, 0.1699], ["Ga", 0.8333, 0.5, 0.1699], ["Ga", 0.0, 0.8333, 0.1699], ["Ga", 1.0, 0.3333, 0.1699], ["N", 0.0, 0.5, 0.1838], ["N", 0.1667, 0.8333, 0.1838], ["N", 0.0, 0.0, 0.1838], ["N", 0.1667, 0.3333, 0.1838], ["N", 0.3333, 0.6667, 0.1838], ["N", 0.3333, 0.1667, 0.1838], ["N", 0.5, 0.5, 0.1838], ["N", 0.6667, 0.8333, 0.1838], ["N", 0.5, 0.0, 0.1838], ["N", 0.6667, 0.3333, 0.1838], ["N", 0.8333, 0.6667, 0.1838], ["N", 0.8333, 0.1667, 0.1838], ["Ga", 0.0, 0.5, 0.2265], ["Ga", 0.1667, 0.8333, 0.2265], ["Ga", 0.0, 0.0, 0.2265], ["Ga", 0.1667, 0.3333, 0.2265], ["Ga", 0.3333, 0.6667, 0.2265], ["Ga", 0.3333, 0.1667, 0.2265], ["Ga", 0.5, 0.5, 0.2265], ["Ga", 0.6667, 0.8333, 0.2265], ["Ga", 0.5, 0.0, 0.2265], ["Ga", 0.6667, 0.3333, 0.2265], ["Ga", 0.8333, 0.6667, 0.2265], ["Ga", 0.8333, 0.1667, 0.2265], ["N", 0.1667, 0.6667, 0.2405], ["N", 0.3333, 1.0, 0.2405], ["N", 0.1667, 0.1667, 0.2405], ["N", 0.3333, 0.5, 0.2405], ["N", 0.5, 0.8333, 0.2405], ["N", 0.5, 0.3333, 0.2405], ["N", 0.6667, 0.6667, 0.2405], ["N", 0.8333, 1.0, 0.2405], ["N", 0.6667, 0.1667, 0.2405], ["N", 0.8333, 0.5, 0.2405], ["N", 0.0, 0.8333, 0.2405], ["N", 1.0, 0.3333, 0.2405], ["H", 0.3333, 1.0, 0.2627], ["H", 0.1667, 0.1667, 0.2627], ["H", 0.3333, 0.5, 0.2627], ["H", 0.5, 0.8333, 0.2627], ["H", 0.6667, 0.6667, 0.2627], ["H", 0.6667, 0.1667, 0.2627], ["H", 0.8333, 0.5, 0.2627], ["H", 0.0, 0.8333, 0.2627], ["H", 1.0, 0.3333, 0.2627], ["Al", 0.8119, 0.4494, 0.6682], ["O", 0.9567, 0.5765, 0.6922], ["O", 0.8445, 0.6788, 0.9582], ["O", 0.5153, 0.7705, 0.8073], ["O", 0.1213, 0.1984, 0.8179], ["O", 0.8182, 0.1714, 0.9608], ["O", 0.2321, 0.3529, 0.9625], ["O", 0.3606, 0.6622, 0.959], ["Al", 0.8727, 0.9078, 0.7776], ["O", 0.854, 0.6957, 0.866], ["Al", 0.9373, 0.111, 0.8249], ["Sn", 0.6012, 0.2892, 0.8829], ["O", 0.2782, 0.4705, 0.8053], ["Al", 0.6839, 0.5436, 0.9405], ["O", 0.6877, 0.7018, 0.7035], ["Al", 0.3692, 0.509, 0.9451], ["O", 0.1243, 0.1897, 0.9124], ["O", 0.4119, 0.9979, 0.7794], ["O", 0.3983, 0.2304, 0.8046], ["O", 0.3371, 0.9307, 0.9185], ["O", 0.5161, 0.0638, 0.7209], ["O", 0.9435, 0.3631, 0.9063], ["Al", 0.362, 0.9552, 0.7405], ["Al", 0.4764, 0.3941, 0.8265], ["O", 0.4663, 0.5621, 0.7476], ["Al", 0.2193, 0.7078, 0.839], ["O", 0.1767, 0.0991, 0.8692], ["Sn", 0.3878, 0.6701, 0.7254], ["O", 0.1609, 0.7933, 0.7497], ["O", 0.9146, 0.9894, 0.8554], ["Al", 0.105, 0.9151, 0.7532], ["O", 0.8591, 0.0438, 0.7924], ["Al", 0.5509, 0.6552, 0.6752], ["O", 0.842, 0.9809, 0.912], ["O", 0.4552, 0.1033, 0.8637], ["O", 0.0477, 0.0499, 0.6509], ["Sn", 0.2606, 0.9897, 0.8832], ["O", 0.5202, 0.9736, 0.6525], ["O", 0.348, 0.4576, 0.9077], ["O", 0.4063, 0.815, 0.7524], ["Al", 0.2052, 0.3638, 0.834], ["O", 0.6964, 0.782, 0.7621], ["O", 0.1426, 0.815, 0.961], ["O", 0.6375, 0.3397, 0.6533], ["O", 0.2216, 0.5379, 0.7518], ["O", 0.3342, 0.1693, 0.6531], ["O", 0.6772, 0.4638, 0.9068], ["O", 0.1365, 0.3864, 0.8673], ["O", 0.3022, 0.6535, 0.6491], ["O", 0.2612, 0.283, 0.7596], ["Al", 0.2798, 0.2734, 0.8881], ["Al", 0.6228, 0.7026, 0.796], ["O", 0.5998, 0.1758, 0.9165], ["O", 0.518, 0.8169, 0.6935], ["O", 0.8026, 0.7875, 0.8091], ["Al", 0.7876, 0.3007, 0.8242], ["O", 0.7652, 0.3399, 0.7038], ["O", 0.0825, 0.9822, 0.7864], ["Al", 0.3102, 0.4591, 0.7695], ["O", 0.1574, 0.3501, 0.6522], ["Al", 0.0335, 0.516, 0.9252], ["Al", 0.0082, 0.0279, 0.8912], ["Al", 0.6496, 0.6332, 0.7404], ["O", 0.6263, 0.284, 0.7597], ["O", 0.0131, 0.0663, 0.9639], ["Al", 0.5128, 0.1732, 0.788], ["Al", 0.2978, 0.2177, 0.7265], ["Al", 0.788, 0.4528, 0.767], ["O", 0.0507, 0.3703, 0.6988], ["O", 0.7473, 0.5602, 0.7484], ["O", 0.4687, 0.2951, 0.7068], ["O", 0.3449, 0.3638, 0.8534], ["Al", 0.8597, 0.8634, 0.7071], ["Al", 0.1737, 0.0256, 0.6759], ["Al", 0.2149, 0.1595, 0.7913], ["Al", 0.3541, 0.7736, 0.9269], ["O", 0.6342, 0.7105, 0.8583], ["O", 0.3414, 0.6608, 0.8582], ["Al", 0.5207, 0.7795, 0.8471], ["O", 0.2287, 0.6587, 0.6996], ["O", 0.8308, 0.0022, 0.6966], ["Al", 0.4795, 0.3255, 0.6676], ["Al", 0.8577, 0.0436, 0.9476], ["O", 0.9866, 0.6402, 0.9119], ["Al", 0.6733, 0.5892, 0.8798], ["O", 0.6544, 0.806, 0.6512], ["O", 0.9187, 0.2573, 0.8351], ["O", 0.5479, 0.5259, 0.8016], ["O", 0.0184, 0.4939, 0.9617], ["O", 0.821, 0.4379, 0.8027], ["Sn", 0.0036, 0.1814, 0.6768], ["Al", 0.6726, 0.9587, 0.6718], ["Al", 0.6984, 0.2247, 0.9481], ["O", 0.3092, 0.143, 0.9599], ["Al", 0.8146, 0.811, 0.8461], ["O", 0.6186, 0.1613, 0.8161], ["O", 0.6777, 0.6739, 0.9147], ["O", 0.8164, 0.1203, 0.6531], ["Al", 0.9495, 0.4425, 0.7141], ["O", 0.6241, 0.9549, 0.8565], ["O", 0.2141, 0.6138, 0.9123], ["O", 0.8448, 0.6253, 0.6508], ["O", 0.5241, 0.5152, 0.9599], ["O", 0.775, 0.3283, 0.8621], ["O", 0.0438, 0.5578, 0.8555], ["Al", 0.9608, 0.3719, 0.8683], ["Al", 0.2699, 0.5349, 0.8857], ["Al", 0.9992, 0.7237, 0.6719], ["O", 0.5083, 0.8014, 0.9122], ["O", 0.001, 0.8651, 0.6885], ["O", 0.2711, 0.0634, 0.7437], ["O", 0.9589, 0.4918, 0.7512], ["O", 0.5277, 0.0848, 0.9643], ["O", 0.1594, 0.8102, 0.8617], ["Al", 0.1784, 0.1832, 0.9477], ["O", 0.6934, 0.3751, 0.9612], ["Al", 0.9947, 0.6688, 0.8736], ["O", 0.2744, 0.9507, 0.6945], ["Al", 0.4239, 0.1045, 0.9357], ["Sn", 0.3394, 0.8337, 0.6738], ["Al", 0.598, 0.2412, 0.7212], ["Al", 0.0085, 0.7739, 0.9365], ["Al", 0.213, 0.5057, 0.6761], ["O", 0.3857, 0.2056, 0.9064], ["O", 0.164, 0.158, 0.6997], ["O", 0.3816, 0.8753, 0.8301], ["Al", 0.1307, 0.627, 0.7642], ["Al", 0.6704, 0.8258, 0.92], ["O", 0.3795, 0.5393, 0.6924], ["O", 0.1548, 0.8106, 0.65], ["O", 0.2069, 0.6883, 0.7996], ["O", 0.9188, 0.413, 0.6462], ["Al", 0.395, 0.8304, 0.7921], ["O", 0.7102, 0.8806, 0.959], ["O", 0.5135, 0.4956, 0.6533], ["O", 0.941, 0.8915, 0.7418], ["O", 0.5971, 0.4324, 0.8556], ["Al", 0.5309, 0.0255, 0.8422], ["O", 0.0575, 0.9115, 0.9101]]}, "structure_after_r2scan": {"lattice_angstrom": [[9.567, 5.524, 0.0], [-9.567, 5.524, 0.0], [0.0, 0.0, 45.865]], "sites_fractional": [["Ga", 0.9858, 0.4842, 0.6107], ["Ga", 0.1583, 0.8208, 0.6094], ["Ga", 0.9985, 0.0017, 0.6116], ["Ga", 0.1643, 0.3303, 0.6116], ["Ga", 0.3257, 0.659, 0.6095], ["Ga", 0.3274, 0.1608, 0.6118], ["Ga", 0.499, 0.4959, 0.6119], ["Ga", 0.6633, 0.8255, 0.6108], ["Ga", 0.5007, 0.9938, 0.6123], ["Ga", 0.6624, 0.3299, 0.6122], ["Ga", 0.8291, 0.657, 0.6115], ["Ga", 0.8303, 0.1666, 0.6137], ["N", 0.1558, 0.6536, 0.5964], ["N", 0.3305, 0.9928, 0.5991], ["N", 0.1662, 0.1656, 0.597], ["N", 0.3327, 0.495, 0.5978], ["N", 0.4959, 0.8266, 0.5971], ["N", 0.4946, 0.3275, 0.598], ["N", 0.6647, 0.6603, 0.5977], ["N", 0.829, 0.996, 0.5982], ["N", 0.6631, 0.1633, 0.5989], ["N", 0.8245, 0.493, 0.5957], ["N", 0.9946, 0.8308, 0.5984], ["N", 0.997, 0.3233, 0.5967], ["Ga", 0.1647, 0.6643, 0.5545], ["Ga", 0.3337, 0.9997, 0.5556], ["Ga", 0.1668, 0.1672, 0.555], ["Ga", 0.3332, 0.4988, 0.5552], ["Ga", 0.4998, 0.8329, 0.5549], ["Ga", 0.4997, 0.3329, 0.5555], ["Ga", 0.6666, 0.6657, 0.5552], ["Ga", 0.8332, 0.0002, 0.5557], ["Ga", 0.667, 0.1669, 0.5558], ["Ga", 0.8322, 0.4992, 0.5545], ["Ga", 0.9985, 0.8332, 0.5554], ["Ga", 0.9995, 0.3316, 0.555], ["N", 0.0, 0.5, 0.5412], ["N", 0.1667, 0.8333, 0.5412], ["N", 0.0, 0.0, 0.5412], ["N", 0.1667, 0.3333, 0.5412], ["N", 0.3333, 0.6667, 0.5412], ["N", 0.3333, 0.1667, 0.5412], ["N", 0.5, 0.5, 0.5412], ["N", 0.6667, 0.8333, 0.5412], ["N", 0.5, 0.0, 0.5412], ["N", 0.6667, 0.3333, 0.5412], ["N", 0.8333, 0.6667, 0.5412], ["N", 0.8333, 0.1667, 0.5412], ["Ga", 0.0, 0.5, 0.4985], ["Ga", 0.1667, 0.8333, 0.4985], ["Ga", 0.0, 0.0, 0.4985], ["Ga", 0.1667, 0.3333, 0.4985], ["Ga", 0.3333, 0.6667, 0.4985], ["Ga", 0.3333, 0.1667, 0.4985], ["Ga", 0.5, 0.5, 0.4985], ["Ga", 0.6667, 0.8333, 0.4985], ["Ga", 0.5, 0.0, 0.4985], ["Ga", 0.6667, 0.3333, 0.4985], ["Ga", 0.8333, 0.6667, 0.4985], ["Ga", 0.8333, 0.1667, 0.4985], ["N", 0.1667, 0.6667, 0.4845], ["N", 0.3333, 1.0, 0.4845], ["N", 0.1667, 0.1667, 0.4845], ["N", 0.3333, 0.5, 0.4845], ["N", 0.5, 0.8333, 0.4845], ["N", 0.5, 0.3333, 0.4845], ["N", 0.6667, 0.6667, 0.4845], ["N", 0.8333, 1.0, 0.4845], ["N", 0.6667, 0.1667, 0.4845], ["N", 0.8333, 0.5, 0.4845], ["N", 0.0, 0.8333, 0.4845], ["N", 1.0, 0.3333, 0.4845], ["Ga", 0.1667, 0.6667, 0.4419], ["Ga", 0.3333, 1.0, 0.4419], ["Ga", 0.1667, 0.1667, 0.4419], ["Ga", 0.3333, 0.5, 0.4419], ["Ga", 0.5, 0.8333, 0.4419], ["Ga", 0.5, 0.3333, 0.4419], ["Ga", 0.6667, 0.6667, 0.4419], ["Ga", 0.8333, 1.0, 0.4419], ["Ga", 0.6667, 0.1667, 0.4419], ["Ga", 0.8333, 0.5, 0.4419], ["Ga", 0.0, 0.8333, 0.4419], ["Ga", 1.0, 0.3333, 0.4419], ["N", 0.0, 0.5, 0.4279], ["N", 0.1667, 0.8333, 0.4279], ["N", 0.0, 0.0, 0.4279], ["N", 0.1667, 0.3333, 0.4279], ["N", 0.3333, 0.6667, 0.4279], ["N", 0.3333, 0.1667, 0.4279], ["N", 0.5, 0.5, 0.4279], ["N", 0.6667, 0.8333, 0.4279], ["N", 0.5, 0.0, 0.4279], ["N", 0.6667, 0.3333, 0.4279], ["N", 0.8333, 0.6667, 0.4279], ["N", 0.8333, 0.1667, 0.4279], ["Ga", 0.0, 0.5, 0.3852], ["Ga", 0.1667, 0.8333, 0.3852], ["Ga", 0.0, 0.0, 0.3852], ["Ga", 0.1667, 0.3333, 0.3852], ["Ga", 0.3333, 0.6667, 0.3852], ["Ga", 0.3333, 0.1667, 0.3852], ["Ga", 0.5, 0.5, 0.3852], ["Ga", 0.6667, 0.8333, 0.3852], ["Ga", 0.5, 0.0, 0.3852], ["Ga", 0.6667, 0.3333, 0.3852], ["Ga", 0.8333, 0.6667, 0.3852], ["Ga", 0.8333, 0.1667, 0.3852], ["N", 0.1667, 0.6667, 0.3713], ["N", 0.3333, 1.0, 0.3713], ["N", 0.1667, 0.1667, 0.3713], ["N", 0.3333, 0.5, 0.3713], ["N", 0.5, 0.8333, 0.3713], ["N", 0.5, 0.3333, 0.3713], ["N", 0.6667, 0.6667, 0.3713], ["N", 0.8333, 1.0, 0.3713], ["N", 0.6667, 0.1667, 0.3713], ["N", 0.8333, 0.5, 0.3713], ["N", 0.0, 0.8333, 0.3713], ["N", 1.0, 0.3333, 0.3713], ["H", 0.3333, 1.0, 0.349], ["H", 0.1667, 0.1667, 0.349], ["H", 0.3333, 0.5, 0.349], ["H", 0.5, 0.8333, 0.349], ["H", 0.6667, 0.6667, 0.349], ["H", 0.6667, 0.1667, 0.349], ["H", 0.8333, 0.5, 0.349], ["H", 0.0, 0.8333, 0.349], ["H", 1.0, 0.3333, 0.349], ["Ga", 0.0062, 0.5064, 0.9995], ["Ga", 0.1659, 0.8343, 0.9993], ["Ga", 0.0034, 0.0094, 0.0031], ["Ga", 0.1753, 0.342, 0.0016], ["Ga", 0.3371, 0.6722, 0.9992], ["Ga", 0.3353, 0.1658, 0.0003], ["Ga", 0.5059, 0.5043, 0.0007], ["Ga", 0.6703, 0.8396, 0.9985], ["Ga", 0.5049, 0.0129, 0.0014], ["Ga", 0.6739, 0.3471, 0.0012], ["Ga", 0.8408, 0.6746, 0.9991], ["Ga", 0.8372, 0.1758, 0.0022], ["N", 0.1729, 0.6717, 0.0141], ["N", 0.3325, 0.0002, 0.0144], ["N", 0.1736, 0.1737, 0.015], ["N", 0.3417, 0.5091, 0.0144], ["N", 0.5047, 0.842, 0.0124], ["N", 0.501, 0.3355, 0.0138], ["N", 0.6721, 0.6737, 0.013], ["N", 0.8335, 0.0057, 0.0146], ["N", 0.6735, 0.1789, 0.0153], ["N", 0.8415, 0.5108, 0.0145], ["N", 0.0019, 0.841, 0.014], ["N", 0.0068, 0.338, 0.0143], ["Ga", 0.1677, 0.6673, 0.0562], ["Ga", 0.3324, 0.9994, 0.0567], ["Ga", 0.1681, 0.1679, 0.0572], ["Ga", 0.3347, 0.5017, 0.0568], ["Ga", 0.5005, 0.8341, 0.0559], ["Ga", 0.4998, 0.3332, 0.0566], ["Ga", 0.6681, 0.6681, 0.0561], ["Ga", 0.8326, 0.0003, 0.057], ["Ga", 0.6676, 0.1685, 0.0573], ["Ga", 0.835, 0.5018, 0.0566], ["Ga", 0.0001, 0.8335, 0.0566], ["Ga", 0.0011, 0.3343, 0.0568], ["N", 0.0, 0.5, 0.0706], ["N", 0.1667, 0.8333, 0.0706], ["N", 0.0, 0.0, 0.0706], ["N", 0.1667, 0.3333, 0.0706], ["N", 0.3333, 0.6667, 0.0706], ["N", 0.3333, 0.1667, 0.0706], ["N", 0.5, 0.5, 0.0706], ["N", 0.6667, 0.8333, 0.0706], ["N", 0.5, 0.0, 0.0706], ["N", 0.6667, 0.3333, 0.0706], ["N", 0.8333, 0.6667, 0.0706], ["N", 0.8333, 0.1667, 0.0706], ["Ga", 0.0, 0.5, 0.1133], ["Ga", 0.1667, 0.8333, 0.1133], ["Ga", 0.0, 0.0, 0.1133], ["Ga", 0.1667, 0.3333, 0.1133], ["Ga", 0.3333, 0.6667, 0.1133], ["Ga", 0.3333, 0.1667, 0.1133], ["Ga", 0.5, 0.5, 0.1133], ["Ga", 0.6667, 0.8333, 0.1133], ["Ga", 0.5, 0.0, 0.1133], ["Ga", 0.6667, 0.3333, 0.1133], ["Ga", 0.8333, 0.6667, 0.1133], ["Ga", 0.8333, 0.1667, 0.1133], ["N", 0.1667, 0.6667, 0.1272], ["N", 0.3333, 1.0, 0.1272], ["N", 0.1667, 0.1667, 0.1272], ["N", 0.3333, 0.5, 0.1272], ["N", 0.5, 0.8333, 0.1272], ["N", 0.5, 0.3333, 0.1272], ["N", 0.6667, 0.6667, 0.1272], ["N", 0.8333, 1.0, 0.1272], ["N", 0.6667, 0.1667, 0.1272], ["N", 0.8333, 0.5, 0.1272], ["N", 0.0, 0.8333, 0.1272], ["N", 1.0, 0.3333, 0.1272], ["Ga", 0.1667, 0.6667, 0.1699], ["Ga", 0.3333, 1.0, 0.1699], ["Ga", 0.1667, 0.1667, 0.1699], ["Ga", 0.3333, 0.5, 0.1699], ["Ga", 0.5, 0.8333, 0.1699], ["Ga", 0.5, 0.3333, 0.1699], ["Ga", 0.6667, 0.6667, 0.1699], ["Ga", 0.8333, 1.0, 0.1699], ["Ga", 0.6667, 0.1667, 0.1699], ["Ga", 0.8333, 0.5, 0.1699], ["Ga", 0.0, 0.8333, 0.1699], ["Ga", 1.0, 0.3333, 0.1699], ["N", 0.0, 0.5, 0.1838], ["N", 0.1667, 0.8333, 0.1838], ["N", 0.0, 0.0, 0.1838], ["N", 0.1667, 0.3333, 0.1838], ["N", 0.3333, 0.6667, 0.1838], ["N", 0.3333, 0.1667, 0.1838], ["N", 0.5, 0.5, 0.1838], ["N", 0.6667, 0.8333, 0.1838], ["N", 0.5, 0.0, 0.1838], ["N", 0.6667, 0.3333, 0.1838], ["N", 0.8333, 0.6667, 0.1838], ["N", 0.8333, 0.1667, 0.1838], ["Ga", 0.0, 0.5, 0.2265], ["Ga", 0.1667, 0.8333, 0.2265], ["Ga", 0.0, 0.0, 0.2265], ["Ga", 0.1667, 0.3333, 0.2265], ["Ga", 0.3333, 0.6667, 0.2265], ["Ga", 0.3333, 0.1667, 0.2265], ["Ga", 0.5, 0.5, 0.2265], ["Ga", 0.6667, 0.8333, 0.2265], ["Ga", 0.5, 0.0, 0.2265], ["Ga", 0.6667, 0.3333, 0.2265], ["Ga", 0.8333, 0.6667, 0.2265], ["Ga", 0.8333, 0.1667, 0.2265], ["N", 0.1667, 0.6667, 0.2405], ["N", 0.3333, 1.0, 0.2405], ["N", 0.1667, 0.1667, 0.2405], ["N", 0.3333, 0.5, 0.2405], ["N", 0.5, 0.8333, 0.2405], ["N", 0.5, 0.3333, 0.2405], ["N", 0.6667, 0.6667, 0.2405], ["N", 0.8333, 1.0, 0.2405], ["N", 0.6667, 0.1667, 0.2405], ["N", 0.8333, 0.5, 0.2405], ["N", 0.0, 0.8333, 0.2405], ["N", 1.0, 0.3333, 0.2405], ["H", 0.3333, 1.0, 0.2627], ["H", 0.1667, 0.1667, 0.2627], ["H", 0.3333, 0.5, 0.2627], ["H", 0.5, 0.8333, 0.2627], ["H", 0.6667, 0.6667, 0.2627], ["H", 0.6667, 0.1667, 0.2627], ["H", 0.8333, 0.5, 0.2627], ["H", 0.0, 0.8333, 0.2627], ["H", 1.0, 0.3333, 0.2627], ["Al", 0.8039, 0.4429, 0.668], ["O", 0.949, 0.5677, 0.6918], ["O", 0.8398, 0.6736, 0.958], ["O", 0.5076, 0.7608, 0.8074], ["O", 0.111, 0.1885, 0.8179], ["O", 0.812, 0.166, 0.9605], ["O", 0.2282, 0.3493, 0.9621], ["O", 0.3558, 0.6576, 0.9587], ["Al", 0.8652, 0.8984, 0.7773], ["O", 0.8463, 0.6862, 0.8655], ["Al", 0.9271, 0.1012, 0.8246], ["Sn", 0.5922, 0.2811, 0.8826], ["O", 0.2681, 0.4589, 0.805], ["Al", 0.6794, 0.5388, 0.9401], ["O", 0.6812, 0.6947, 0.7034], ["Al", 0.3647, 0.5047, 0.9446], ["O", 0.1184, 0.1826, 0.912], ["O", 0.4039, 0.9896, 0.78], ["O", 0.3893, 0.222, 0.8046], ["O", 0.3322, 0.9229, 0.9183], ["O", 0.5048, 0.0519, 0.7203], ["O", 0.936, 0.3558, 0.9063], ["Al", 0.3569, 0.9469, 0.7417], ["Al", 0.4672, 0.3865, 0.8264], ["O", 0.4581, 0.5534, 0.7475], ["Al", 0.2107, 0.6983, 0.8388], ["O", 0.17, 0.0901, 0.8691], ["Sn", 0.381, 0.6634, 0.7254], ["O", 0.1555, 0.786, 0.7492], ["O", 0.907, 0.9807, 0.8553], ["Al", 0.0985, 0.9072, 0.7527], ["O", 0.8511, 0.0343, 0.7919], ["Al", 0.5436, 0.6523, 0.6753], ["O", 0.8363, 0.9751, 0.9117], ["O", 0.447, 0.0933, 0.8638], ["O", 0.0425, 0.0481, 0.6506], ["Sn", 0.253, 0.9802, 0.8831], ["O", 0.5153, 0.9676, 0.6525], ["O", 0.3416, 0.4505, 0.9074], ["O", 0.4013, 0.8075, 0.7529], ["Al", 0.1946, 0.3541, 0.8338], ["O", 0.6888, 0.7717, 0.762], ["O", 0.1373, 0.811, 0.9608], ["O", 0.6299, 0.3368, 0.6531], ["O", 0.2137, 0.53, 0.7515], ["O", 0.3276, 0.171, 0.6526], ["O", 0.6696, 0.4562, 0.9066], ["O", 0.1272, 0.3772, 0.8672], ["O", 0.302, 0.6488, 0.6491], ["O", 0.2529, 0.2732, 0.7596], ["Al", 0.273, 0.2648, 0.8877], ["Al", 0.6156, 0.6934, 0.7961], ["O", 0.5938, 0.1702, 0.9164], ["O", 0.5126, 0.8078, 0.6934], ["O", 0.796, 0.7785, 0.8089], ["Al", 0.7785, 0.2925, 0.8242], ["O", 0.7559, 0.3306, 0.7036], ["O", 0.076, 0.9741, 0.7859], ["Al", 0.3017, 0.4501, 0.7692], ["O", 0.1505, 0.3465, 0.652], ["Al", 0.027, 0.5085, 0.9251], ["Al", 0.0017, 0.0198, 0.8908], ["Al", 0.6413, 0.6239, 0.7401], ["O", 0.6157, 0.2727, 0.7594], ["O", 0.0084, 0.0629, 0.9637], ["Al", 0.5045, 0.1655, 0.7883], ["Al", 0.2911, 0.2098, 0.7266], ["Al", 0.7777, 0.4422, 0.7666], ["O", 0.0427, 0.3649, 0.6984], ["O", 0.7376, 0.549, 0.7476], ["O", 0.4614, 0.2877, 0.7069], ["O", 0.3351, 0.3546, 0.8531], ["Al", 0.8528, 0.8559, 0.7067], ["Al", 0.1672, 0.0261, 0.6755], ["Al", 0.2056, 0.1511, 0.7915], ["Al", 0.349, 0.7663, 0.9264], ["O", 0.6264, 0.7012, 0.8579], ["O", 0.3326, 0.6505, 0.8579], ["Al", 0.5122, 0.7699, 0.8473], ["O", 0.224, 0.6547, 0.6994], ["O", 0.8245, 0.995, 0.6964], ["Al", 0.4731, 0.3237, 0.6678], ["Al", 0.8528, 0.0392, 0.9472], ["O", 0.9804, 0.6329, 0.9118], ["Al", 0.6661, 0.5809, 0.8796], ["O", 0.6493, 0.8015, 0.651], ["O", 0.9089, 0.2481, 0.8348], ["O", 0.5404, 0.5168, 0.8013], ["O", 0.0132, 0.4884, 0.9616], ["O", 0.8092, 0.4275, 0.8023], ["Sn", 0.9967, 0.177, 0.6768], ["Al", 0.667, 0.9527, 0.6719], ["Al", 0.6925, 0.2198, 0.9478], ["O", 0.3038, 0.1384, 0.9596], ["Al", 0.8071, 0.8021, 0.8459], ["O", 0.6096, 0.1526, 0.8162], ["O", 0.6747, 0.6692, 0.9143], ["O", 0.8105, 0.1144, 0.653], ["Al", 0.9398, 0.434, 0.7141], ["O", 0.6159, 0.9456, 0.8562], ["O", 0.2075, 0.6064, 0.912], ["O", 0.839, 0.6201, 0.6506], ["O", 0.5199, 0.5116, 0.9595], ["O", 0.7665, 0.3204, 0.862], ["O", 0.0348, 0.5486, 0.8551], ["Al", 0.9519, 0.363, 0.8682], ["Al", 0.2609, 0.5252, 0.8855], ["Al", 0.993, 0.7169, 0.6718], ["O", 0.5024, 0.7922, 0.9117], ["O", 0.9939, 0.8601, 0.6875], ["O", 0.2646, 0.0536, 0.7427], ["O", 0.9507, 0.4844, 0.7511], ["O", 0.5224, 0.0802, 0.9641], ["O", 0.1521, 0.8006, 0.8618], ["Al", 0.1734, 0.1794, 0.9473], ["O", 0.689, 0.3709, 0.9609], ["Al", 0.9868, 0.6599, 0.8735], ["O", 0.2664, 0.9496, 0.6913], ["Al", 0.4179, 0.0977, 0.9354], ["Sn", 0.3322, 0.8287, 0.6734], ["Al", 0.5885, 0.2302, 0.7209], ["Al", 0.003, 0.7672, 0.9363], ["Al", 0.2085, 0.5008, 0.676], ["O", 0.3799, 0.1988, 0.9061], ["O", 0.1575, 0.1547, 0.6998], ["O", 0.3733, 0.8659, 0.8302], ["Al", 0.123, 0.6189, 0.764], ["Al", 0.6654, 0.8197, 0.9197], ["O", 0.3723, 0.532, 0.6926], ["O", 0.1445, 0.7888, 0.6491], ["O", 0.1984, 0.6797, 0.7994], ["O", 0.904, 0.4015, 0.6449], ["Al", 0.388, 0.8214, 0.7924], ["O", 0.7058, 0.8761, 0.9587], ["O", 0.5073, 0.4936, 0.6533], ["O", 0.9337, 0.8823, 0.7414], ["O", 0.5875, 0.424, 0.8555], ["Al", 0.5225, 0.0163, 0.8423], ["O", 0.0503, 0.9027, 0.9096]]}, "definitions": "The barrier for holes is the channel's valence edge less the insulator's, and that for electrons is the insulator's conduction edge less the channel's. By our own rule, the glass's valence edge passes over one filled level for every 20 anions, which in oxides usually puts it 0.2 to 0.7 eV under the highest, and with nitrogen can put it further. Its conduction edge passes over up to as many empty levels that are spread over fewer than ten atoms.", "run_times": ["r²SCAN and HSE06 on the channel's crystal (4 atoms): 11 s on 16 vCPUs (Intel Xeon).", "melt, quench and vibrations of the glass with PET-MAD, 6 runs (125 atoms): 1,728 to 5,541 s each on 4 vCPUs (AMD EPYC, Intel Xeon).", "r²SCAN relaxation of the glass in the DFT code, 6 runs (125 atoms): 141 to 239 s each on 16 vCPUs (AMD EPYC).", "levels of the glass in the DFT code, once with HSE06 and twice with dielectric-dependent PBE0, 6 runs (125 atoms): 172 to 336 s each on 16 vCPUs (AMD EPYC, Intel Xeon).", "melt and quench of the insulator on the channel with PET-MAD, 10 runs (307 atoms): 1,553 to 4,521 s each on 16 vCPUs (AMD EPYC).", "r²SCAN relaxation of the stack in the DFT code, 10 runs (397 atoms): 429 to 1,533 s each on 16 vCPUs (AMD EPYC, Intel Xeon)."]}